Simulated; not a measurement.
{"formula": "CaAgSb", "space_group": "Pnma", "property": "point defect", "of": {"defect": "O on Sb's site"}, "method": {"name": "r²SCAN supercell at one k-point, searched from several starting structures in PBEsol, corrected for its size, and set against HSE06's band edges", "program": "VASP 6.6.1, with our DFT code for the band edges and the permittivity, and pydefect 0.10.1 for the correction", "known_error": "Twenty donors' levels were 0.15 eV from measured ones on average, but the seven deeper than 0.1 eV were 0.4 off and the worst 1.4; formation energies were 0.5 eV off for Schottky and Frenkel pairs, nearly all in halides, and a like calculation of neutral oxygen vacancies was 0.8 eV off."}, "notes": ["Charges from +1 to −1 were calculated, in a supercell of 48 atoms whose images lie 11.5 Å apart. There, at one mean-value k-point, away from Γ, VASP relaxed nine defect structures with PBEsol, and then, with r²SCAN, the best at each charge that the defect held. A relaxation stops, often at its first step in the second functional, once it is predicted to gain under 4 meV more in the first or 8 meV in the second, and that gain is counted. One that runs out of steps may have up to 50 meV left. The size correction (after Kumagai and Oba) uses a static permittivity of 19 to 21 by axis.", "O₂ is taken as no richer than at 1000 K and 1 bar, and all else is at 0 K.", "Only the nearest neighbours are listed, so longer bonds may be left out.", "The remaining notes are on the crystal's structure and ground state.", "A real form can lie above another if it is made at high pressure or temperature. DFT can also misrank two forms, as r²SCAN puts rutile above anatase, and hcp Co above bcc."], "caution": "The crystal's structure or ground state is in some doubt; see the notes after the results.", "values": {"host_band_gap_eV": 0.42, "stable_charges": [0, -1], "transition_levels": [{"charges": "0/-1", "above_valence_band_eV": 0.01, "below_conduction_band_eV": 0.41, "kind": "shallow acceptor"}], "formation_energy_with_fermi_level_at_valence_band_top_eV": {"+1": 3.14, "0": 2.94, "-1": 2.95}, "formation_energy_with_fermi_level_in_mid_gap_eV": 2.74, "growth_for_these_energies": {"favours_the_defect": "most", "chemical_potentials_from_elements_at_0_K_eV": {"O": -4.03, "Sb": 0.0}, "in_equilibrium_with": ["elemental Ag", "solid CaO from the Materials Project"]}}, "structure": {"cell": {"a": 7.713, "b": 4.586, "c": 8.47}, "sites": [["Ca", "4c", 0.0223, 0.25, 0.1932], ["Ag", "4c", 0.1382, 0.25, 0.5634], ["Sb", "4c", 0.2566, 0.25, 0.8847]], "relaxed_in": "r²SCAN", "starting_structure": "a measured one from the Crystallography Open Database"}, "ground_state": {"method": "r²SCAN", "program": "our DFT code", "energy_above_hull_meV_per_atom": 7, "magnetic_order": "none"}, "notes_on_the_results": {"notes": ["Aligned by the mean electrostatic potential, HSE06's valence-band top lies 0.16 eV below r²SCAN's, and its conduction-band bottom 0.09 eV above r²SCAN's, whose gap is 0.16 eV with the supercell's settings. These values leave out spin–orbit coupling, which narrows the ground state's gap by 0.07 eV. Unless it is said below, a deep level stays put while those edges move, so its depth changes by that edge's shift.", "The level (0/−1) is shallow: no deeper state of its hole was found by a search that began in PBEsol, and a hydrogen-like model with a calculated band mass of 0.17 free-electron masses binds it by under 0.01 eV. No positive state was found to be stable in the gap (though the crossing (+1/−1) lies only 0.09 eV inside the valence band).", "At a charge of −1, it has 3 Ca at 2.14 Å, where Sb had 4 Ag at 2.87 to 2.98 Å and 5 Ca at 3.18 to 3.29 Å, and lies 1.5 Å off the site.", "At a charge of +1 it or the atoms near it can rearrange, but the best such structure that was found misses being stable by 0.19 eV where it comes nearest: it has 3 Ca at 2.20 Å, where Sb had 4 Ag at 2.87 to 2.98 Å and 5 Ca at 3.18 to 3.29 Å, and lies 1.2 Å off the site.", "The remaining notes are on the crystal's structure and ground state.", "The crystal lies 7 meV per atom above another structure of this formula, one built by analogy with a form of CaAgAs, in space group P-62m.", "In r²SCAN, a gap as narrow as this crystal's is often half the real one, or less."]}, "run_times": {"this_property": ["Our DFT code, r²SCAN single point (12 atoms, 45 k-points): 9 s on 4 vCPUs (AMD EPYC).", "Our DFT code, HSE06 single point with band energies, 4 runs (12 atoms, 54 k-points): from 2.4 min (bands at 4 k-points) to 4.7 min (bands at 13 k-points) on 16 vCPUs (AMD EPYC), summing to 13 min.", "Our DFT code, r²SCAN single point with band energies (12 atoms, 72 k-points, bands at 4 k-points): 13 s on 4 vCPUs (AMD EPYC).", "Our DFT code, r²SCAN DFPT Γ-point phonons, permittivity and Born charges with their ground state (12 atoms, 144 k-points, further k-points of its own for the field's response): 4.0 min on 16 vCPUs (AMD EPYC).", "pydefect, finite-size charge corrections, 8 runs: 2 to 3 s each on 4 vCPUs, summing to 17 s.", "Its runs, timed or not, include those on the perfect crystal, and any on an element, but not those behind its hull of competing phases."]}}